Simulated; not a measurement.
{"series": "Loss of Cl from SiClₙ(NMe2)₄₋ₙ as a radical, in the gas", "what_changes": "the number of Cl ligands, n", "about": "These values are gathered from the members' own records, and the series may have further members that aren't given here. A pair of members is compared in the methods that have both. The methods disagree on it if two put it in opposite orders, each by more than any stated margin, and it's otherwise too close to tell if one is within that margin. Signs are counted likewise. A percentage is null where the mean size is within the margin. Agreement between methods doesn't show that they're right.", "quantities": [{"quantity": "the reaction's enthalpy at 298 K, in kJ/mol", "methods_and_checks": ["Single points, in Gaussian bases, on PBE0-D3(BJ) structures, with shared vibrational and spin–orbit terms. CCSD(T) is in a triple-zeta basis, with MP2's correction to quadruple zeta. A member may never have been made. The check that follows covers only the members that are marked as within it. On 36 measured main-group bond enthalpies (nearly all to H, halogens or alkyls, and none of them to Ga or In), ωB97M-V is off by a mean of 10 kJ/mol (3.1%), and passes the marks that were set beforehand."], "members": [{"member": "SiCl(NMe2)3", "note": "It's within the check.", "ωB97M-V": 508.2, "PBE0-D3(BJ)": 485.8, "r²SCAN-D4": 481.4, "ωB97M(2)": 499.9, "CCSD(T)": 492.7}, {"member": "SiCl2(NMe2)2", "note": "It's within the check.", "ωB97M-V": 489.3, "PBE0-D3(BJ)": 468.1, "r²SCAN-D4": 464.3, "ωB97M(2)": 482.7, "CCSD(T)": 475.7}, {"member": "SiCl3(NMe2)", "note": "It's within the check.", "ωB97M-V": 468.8, "PBE0-D3(BJ)": 449.3, "r²SCAN-D4": 446.2, "ωB97M(2)": 464.5, "CCSD(T)": 458.1}, {"member": "SiCl4", "note": "It's within the check.", "ωB97M-V": 462.3, "PBE0-D3(BJ)": 443.7, "r²SCAN-D4": 441.7, "ωB97M(2)": 458.3, "CCSD(T)": 452.2}], "agreement": {"margin": 4.0, "all methods": {"on_each_member's_sign": {"agree": 4, "disagree": 0}, "on_each_pair's_order": {"agree": 6, "disagree": 0}}, "PBE0-D3(BJ) against ωB97M-V": {"on_each_member's_sign": {"agree": 4, "disagree": 0}, "on_each_pair's_order": {"agree": 6, "disagree": 0}, "mean_difference": -20.4, "mean_absolute_difference_as_percent_of_the_mean_size": 4.2, "mean_absolute_difference_in_changes_between_members_as_percent_of_their_mean_size": 8.3}, "r²SCAN-D4 against ωB97M-V": {"on_each_member's_sign": {"agree": 4, "disagree": 0}, "on_each_pair's_order": {"agree": 6, "disagree": 0}, "mean_difference": -23.8, "mean_absolute_difference_as_percent_of_the_mean_size": 4.9, "mean_absolute_difference_in_changes_between_members_as_percent_of_their_mean_size": 13.3}, "ωB97M(2) against ωB97M-V": {"on_each_member's_sign": {"agree": 4, "disagree": 0}, "on_each_pair's_order": {"agree": 6, "disagree": 0}, "mean_difference": -5.8, "mean_absolute_difference_as_percent_of_the_mean_size": 1.2, "mean_absolute_difference_in_changes_between_members_as_percent_of_their_mean_size": 9.6}, "CCSD(T) against ωB97M-V": {"on_each_member's_sign": {"agree": 4, "disagree": 0}, "on_each_pair's_order": {"agree": 6, "disagree": 0}, "mean_difference": -12.5, "mean_absolute_difference_as_percent_of_the_mean_size": 2.6, "mean_absolute_difference_in_changes_between_members_as_percent_of_their_mean_size": 12.1}}}, {"quantity": "the length of the bond that breaks, in Å", "methods_and_checks": ["Relaxed in PBE0-D3(BJ), in the DFT code. On 33 measured gas-phase bond lengths, PBE0-D3(BJ) is off by a mean of 0.009 Å (0.5%), and passes the marks that were set beforehand."], "members": [{"member": "SiCl(NMe2)3", "PBE0-D3(BJ)": 2.093}, {"member": "SiCl2(NMe2)2", "PBE0-D3(BJ)": 2.062}, {"member": "SiCl3(NMe2)", "PBE0-D3(BJ)": 2.049}, {"member": "SiCl4", "PBE0-D3(BJ)": 2.022}]}]}